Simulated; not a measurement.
{"formula": "Y2AgC", "space_group": "R-3m", "property": "magnetic moments under pressure", "method": {"name": "r²SCAN, from cells of slightly less and more volume with the shape and atoms relaxed, at 0 K", "program": "dft", "known_error": "In our tests of r²SCAN on three strongly magnetic metals, the net moment's fall with pressure was within 12% of the measured one in two of them, but three times too small in YFe₂, and in 29 crystals whose d ln m/d ln V was 1 or more, another meta-GGA found no magnetic order in half, and typically differed by a factor of two in the rest."}, "caution": "The crystal's structure or ground state is in some doubt; see the notes after the results.", "values": {"log_moment_slope_with_log_volume": 0.98, "hydrostatic_bulk_modulus_GPa": 73.4}, "structure": {"cell": {"a": 3.663, "c": 21.863}, "sites": [["Y", "6c", 0, 0, 0.2274], ["Ag", "3a", 0, 0, 0], ["C", "3b", 0, 0, 0.5]], "relaxed_in": "r²SCAN", "starting_structure": "a calculated one from the Alexandria database"}, "ground_state": {"method": "r²SCAN", "program": "dft", "energy_above_hull_meV_per_atom": 57, "magnetic_order": "ferromagnetic", "kind_of_order_is_decided_in_this_method": false}, "notes_on_the_results": {"notes": ["With 2% less and more volume (steps of 0.02 in ln V), and the shape and atoms relaxed, in the same magnetic order, the pressure changes by +1.54 and −1.40 GPa, which is a bulk modulus of 73.4 GPa. Each 1% of volume changes a by 0.26% and c by 0.48%.", "The integral of the spin density's size, which is 0.22 μB per atom, changes by −1.93% when squeezed and by +1.98% when stretched, so d ln m/d ln V is 0.98. The net moment changes by −0.019 and +0.020 μB per formula unit.", "The remaining notes are on the crystal's structure and ground state.", "The magnetic order is undecided, since no order with opposed spins was tried. DFT often gives a metal weak moments that the real one lacks, so this one's may not be real."]}, "run_times": {"this_property": ["r²SCAN relaxation in a fixed cell, 5 runs (4 atoms, 2,700 k-points, spin-polarised): from 16 s to 31 s (both of those: 1 step) on 16 vCPUs (Intel Xeon), summing to 1.9 min."]}}